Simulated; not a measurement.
{"formula": "YScIn", "space_group": "P6_3/mmc", "property": "a calculation that gave no result", "of": {"calculation": "magnetocrystalline anisotropy", "settings": {"functional": "r2SCAN", "self-consistent": false}}, "method": {"name": "magnetocrystalline anisotropy, for the crystal as relaxed in r²SCAN", "program": "dft"}, "caution": "The crystal's structure or ground state is in some doubt; see the notes after the results.", "structure": {"cell": {"a": 5.158, "c": 6.71}, "sites": [["Y", "2a", 0, 0, 0], ["Sc", "2c", "1/3", "2/3", 0.25], ["In", "2d", "1/3", "2/3", 0.75]], "relaxed_in": "r²SCAN", "starting_structure": "a calculated one from the Alexandria database"}, "ground_state": {"method": "r²SCAN", "program": "dft", "energy_above_hull_meV_per_atom": 18, "magnetic_order": "ferromagnetic"}, "notes_on_the_results": {"notes": ["The anisotropy is not settled, since the spins' response to spin–orbit coupling could not be solved.", "The remaining notes are on the crystal's structure and ground state.", "DFT often gives a metal weak moments that the real one lacks, so this one's may not be real."]}, "run_times": {"this_calculation": ["r²SCAN single point with force-theorem magnetic anisotropy, stopped by an error (6 atoms, 294 k-points, spin-polarised): 25 s on 16 vCPUs (AMD EPYC)."]}}